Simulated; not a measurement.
{"formula": "InGeF3", "space_group": "P2_1/m", "property": "Bader charges", "method": {"name": "r²SCAN+rVV10, with Bader's analysis of the density", "program": "our DFT code", "known_error": "In our tests on over 100 crystals, our DFT code's and VASP's mean charges of an element differed by 0.01 e in the median, and by about 0.3 e at most, in perchlorates, where our DFT code's match a calculation with all the electrons."}, "notes": ["A Bader charge is not an oxidation state: in a salt it's usually smaller, and in an alloy it also counts how the atoms share the space.", "Our own script averages the atoms' charges, and gives any maximum of the density on a bond between two like atoms of a non-metal or metalloid to those atoms.", "The remaining notes are on the crystal's structure and ground state.", "The gap of a halide in r²SCAN+rVV10 is typically 25 to 35% too narrow, by our tests."], "caution": "The crystal's structure or ground state is in some doubt; see the notes after the results.", "values": {"mean_charges_e": {"In": 0.94, "Ge": 1.43, "F": -0.79}, "mean_basin_volumes_Å3": {"In": 27.3, "Ge": 19.7, "F": 14.5}}, "structure": {"cell": {"a": 4.661, "b": 5.807, "c": 7.015, "beta": 107.32}, "sites": [["In", "2e", 0.1203, 0.25, 0.3048], ["Ge", "2e", 0.4603, 0.25, 0.8346], ["F", "2e", 0.8069, 0.25, 0.7633], ["F", "4f", 0.2984, 0.0286, 0.6392]], "relaxed_in": "r²SCAN+rVV10", "starting_structure": "a calculated one from the Alexandria database"}, "ground_state": {"method": "r²SCAN+rVV10", "program": "our DFT code", "energy_above_hull_meV_per_atom": 207, "magnetic_order": "none"}, "notes_on_the_results": {"notes": ["The remaining notes are on the crystal's structure and ground state.", "The crystal's relaxation moved far from the starting structure."]}, "run_times": {"this_property": ["Our DFT code, r²SCAN+rVV10 single point with Bader charges (10 atoms, 216 k-points): 23 s on 4 vCPUs (AMD EPYC)."]}}